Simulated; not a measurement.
{"reaction": "SnH2(PH3) → SnH2 + PH3", "what": "Loss of PH3 from dihydrido(phosphine)tin as a neutral molecule, in the gas", "ligands": {"PH3": "phosphine"}, "about": "Each species is calculated as one uncharged molecule in vacuum, in its lowest form found, whatever its form in a real solid, liquid or vapour. Molecules are chosen to fill series, and some have never been made.", "series": ["Loss of PH3 from MH2(PH3) as a neutral molecule, in the gas", "Loss of L from SnH2L as a neutral molecule, in the gas"], "method": {"program": "The DFT code, in Gaussian basis sets, with all electrons and scalar relativity (X2C).", "structures": "Shapes, conformers and spins were searched with the learned potential OrbMol-v2. The lowest few of each spin were then relaxed in PBE0-D3(BJ), which also gave the harmonic vibrations. That used x2c-TZVPPall on C and H, and the energies' basis on other atoms.", "energies": "Single points on those structures, each with a search for lower electronic states, in x2c-TZVPPall (quadruple zeta from K on) with added diffuse functions, and with no counterpoise correction. Open shells are unrestricted, and so is a singlet where that lowers it. Each species has the spin that is lowest in ωB97M-V, which is the main method. ωB97M(2) is a double hybrid.", "CCSD(T)": "On restricted Hartree–Fock orbitals, in x2c-TZVPPall, plus MP2's change on going to x2c-QZVPPall with added diffuse functions. Hf to Hg instead have cc-pwCVTZ-PP and cc-pwCVQZ-PP, with core potentials. The valence is correlated, with any shells just under it, and the rest is frozen. It isn't extrapolated to a complete basis.", "thermal_terms": "An ideal gas at 1 bar, of rigid rotors with PBE0-D3(BJ)'s unscaled harmonic vibrations. The entropy of modes under about 100 cm⁻¹ is damped by Grimme's formula. Only one conformer counts, so entropies and free energies of floppy molecules are rough. All the methods share these terms, and the spin–orbit shift.", "charges_and_bond_orders": "Intrinsic charges and spin populations come from the DFT code's own form of intrinsic atomic orbitals, and bond orders are Wiberg–Mayer indices in similar orbitals.", "spin_orbit_coupling": "Its shift is that of self-consistent two-component PBE0, in a triple-zeta basis with spin–orbit core potentials on heavy atoms. A light degenerate radical has its first-order lowering instead, and a free F, Cl or Br atom has its hydride's shift plus that lowering (an atom's from the DFT code's built-in PBE atom)."}, "check_against_measurements": "This reaction counts as unchecked, as the check had too few cases like it. On 25 measured binding enthalpies of neutral ligands (mostly CO on transition metals, and amines and ethers on group 13), ωB97M-V is off by a mean of 13 kJ/mol (12%), and misses the marks that were set beforehand.", "check_of_the_search": "Of 139 random reactions that were searched again, with 2.5 times the effort and other random starts, 0 of 263 species and 2 of 32 saddles came out over 4 kJ/mol lower. The largest fall in a barrier was 41 kJ/mol (13%). The reaction enthalpies moved by a mean of 0.1 kJ/mol (0.04%). That leaves out 1 whose repeat hadn't ended.", "products_less_reactants": {"enthalpy_at_298_K_kJ_per_mol": {"ωB97M-V": 58.8, "PBE0-D3(BJ)": 73.6, "r²SCAN-D4": 75.3, "ωB97M(2)": 62.8, "CCSD(T)": 58.5}, "agreement": "The 5 values agree on its sign. They span 17 kJ/mol, or 29% of ωB97M-V's.", "its_parts_kJ_per_mol": {"ωB97M-V electronic energy": 68.4, "spin–orbit shift": -1.0, "PBE0-D3(BJ) zero-point energy": -11.7, "heating to 298 K": 3.2}, "PBE0-D3(BJ)_entropy_at_298_K_J_per_mol_K": 124, "ωB97M-V_Gibbs_energy_at_1_bar_kJ_per_mol": {"298 K": 22, "500 K": -3, "700 K": -27}, "D3(BJ)_dispersion's_part_of_PBE0's_value_kJ_per_mol": 7.1}, "the_broken_bond_in_PBE0-D3(BJ)": {"ligand": "PH3", "distances_Å": {"Sn–P": 2.672}, "bond_order": 0.66, "relaxed_force_constant_N_per_m": 65, "ligand's_intrinsic_charge_e": 0.3, "ligand's_Bader_charge_e": 0.11, "electronic_energy_to_part_the_unrelaxed_fragments_kJ_per_mol": 87, "their_relaxation_afterwards_kJ_per_mol": {"the rest": 0, "the ligand": -4}}, "ceilings_on_the_rate": {"method": "A rough ceiling, as no path was searched: the equilibrium constant, times the rate at which the two products would rejoin if every collision of hard spheres 5 Å across did so, and at most kT/h. A barrier to rejoining, a change of spin or the need to line up makes the real rate lower, perhaps by powers of ten. It's the forward rate alone, in the high-pressure limit, so a small molecule at a reactor's pressure can be far slower, and a surface far faster. The rates aren't checked against measurements, and an error of 10 kJ/mol changes one 8-fold at 300 °C. The methods share their entropies, whose error can be tenfold too, and isn't in the spread.", "200 °C": {"log10_of_the_rate_per_s": {"ωB97M-V": 9.8, "PBE0-D3(BJ)": 8.2, "r²SCAN-D4": 8.0, "ωB97M(2)": 9.4, "CCSD(T)": 9.9}, "spread_across_methods_in_powers_of_ten": 1.9, "in_ωB97M-V": {"set_by": "the products' parting", "ΔH_kJ_per_mol": 57, "log10_of_the_prefactor_of_exp(−ΔH/RT)_per_s": 16.1}}, "300 °C": {"log10_of_the_rate_per_s": {"ωB97M-V": 10.9, "PBE0-D3(BJ)": 9.6, "r²SCAN-D4": 9.4, "ωB97M(2)": 10.6, "CCSD(T)": 10.9}, "spread_across_methods_in_powers_of_ten": 1.5, "in_ωB97M-V": {"set_by": "the products' parting", "ΔH_kJ_per_mol": 56, "log10_of_the_prefactor_of_exp(−ΔH/RT)_per_s": 16.0}}, "400 °C": {"log10_of_the_rate_per_s": {"ωB97M-V": 11.6, "PBE0-D3(BJ)": 10.5, "r²SCAN-D4": 10.4, "ωB97M(2)": 11.3, "CCSD(T)": 11.7}, "spread_across_methods_in_powers_of_ten": 1.3, "in_ωB97M-V": {"set_by": "the products' parting", "ΔH_kJ_per_mol": 54, "log10_of_the_prefactor_of_exp(−ΔH/RT)_per_s": 15.9}}}, "species": [{"species": "SnH2(PH3)", "name": "dihydrido(phosphine)tin", "formula": "H5PSn", "spin": "singlet", "starts_relaxed": {"by the learned potential": 40, "by DFT, until clearly higher": 3}, "in_PBE0-D3(BJ)": {"bonds_to_the_centre": [{"ligand": "H", "count": 2, "distances_Å": {"Sn–H": 1.778}, "bond_order": 0.94, "relaxed_force_constant_N_per_m": 164, "ligand's_intrinsic_charge_e": -0.17}, {"ligand": "PH3", "count": 1, "distances_Å": {"Sn–P": 2.672}, "bond_order": 0.66, "relaxed_force_constant_N_per_m": 65, "ligand's_intrinsic_charge_e": 0.3}], "angles_degrees": {"H–Sn–H": [91], "H–Sn–P": [81]}, "centre's_charge_e": {"intrinsic": 0.04, "Bader": 0.72}, "dipole_moment_D": 3.35, "highest_filled_level_eV": -6.01, "orbital_gap_eV": 4.84, "zero_point_energy_kJ_per_mol": 100.0, "entropy_at_298_K_J_per_mol_K": 316, "strongest_harmonic_infrared_bands_[cm⁻¹,km/mol]": [[558, 132], [752, 62], [990, 138], [1692, 730], [2452, 48]], "atoms_Å": "Sn 0.000 0.000 0.000; H 0.097 -1.333 1.173; H 0.519 1.175 1.230; P 2.635 -0.435 -0.081; H 3.396 -0.598 1.095; H 3.102 -1.565 -0.783; H 3.444 0.532 -0.713"}}, {"species": "SnH2", "name": "tin dihydride", "formula": "H2Sn", "spin": "singlet", "spins_tried": ["singlet", "triplet"], "starts_relaxed": {"by the learned potential": 18, "by DFT, until clearly higher": 6}, "in_PBE0-D3(BJ)": {"bonds_to_the_centre": [{"ligand": "H", "count": 2, "distances_Å": {"Sn–H": 1.774}, "bond_order": 0.97, "relaxed_force_constant_N_per_m": 176, "ligand's_intrinsic_charge_e": -0.16}], "angles_degrees": {"H–Sn–H": [91]}, "centre's_charge_e": {"intrinsic": 0.32, "Bader": 0.84}, "dipole_moment_D": 0.67, "highest_filled_level_eV": -6.62, "orbital_gap_eV": 3.63, "zero_point_energy_kJ_per_mol": 25.4, "entropy_at_298_K_J_per_mol_K": 230, "strongest_harmonic_infrared_bands_[cm⁻¹,km/mol]": [[786, 76], [1730, 846]], "atoms_Å": "Sn 0.000 0.000 0.000; H 1.169 0.105 -1.330; H 1.075 -1.102 0.882"}}, {"species": "PH3", "name": "phosphine", "formula": "H3P", "smiles": "P", "spin": "singlet"}], "run_times": ["search over shapes, conformers and spins, with the learned potential OrbMol-v2, 3 runs (3 to 7 atoms): 8 to 39 s each on 4 vCPUs (AMD EPYC).", "PBE0-D3(BJ) relaxations and vibrations, in the DFT code, 3 runs (3 to 7 atoms): 8 to 173 s each on 4 vCPUs (AMD EPYC).", "single points in four functionals, with PBE0's charges and bond orders, in the DFT code, 3 runs (3 to 7 atoms): 8 to 52 s each on 4 vCPUs (AMD EPYC).", "PBE0 single points without and with spin–orbit coupling, in the DFT code, 3 runs (3 to 7 atoms): 3 to 7 s each on 4 vCPUs (AMD EPYC).", "CCSD(T) in a triple-zeta basis, and MP2 in a quadruple-zeta one, in the DFT code (7 atoms): 17 s on 8 vCPUs (AMD EPYC).", "CCSD(T) in a triple-zeta basis, and MP2 in a quadruple-zeta one, in the DFT code, 2 runs (3 to 4 atoms): 4 to 6 s each on 4 vCPUs (AMD EPYC).", "PBE0-D3(BJ) single points of the two unrelaxed fragments, in the DFT code (3 atoms): 10 s on 4 vCPUs (AMD EPYC)."]}